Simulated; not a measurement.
{"formula": "Zr2Ta4Ga3C3", "space_group": "C2/c", "property": "electric field gradients and quadrupole couplings", "method": {"name": "r²SCAN", "program": "dft", "known_error": "In our tests on 74 crystals, 83 quadrupole couplings of various elements lay typically 10% from the measured ones, and within 25% four times in five, though small ones can be far off."}, "notes": ["The gradients are for atoms at rest. Vzz is the tensor's principal value of largest size. A coupling is the size of eQVzz/h, for the isotope's tabulated quadrupole moment Q (Stone, IAEA, INDC(NDS)-0833, 2021). A site's number counts its element's sites in the structure's order.", "Spin–orbit coupling is left out, which can move the gradients at and beside Ta. In our tests it moved some heavy elements' by next to nothing, and Bi's in Bi₂Se₃ by over half."], "caution": "Some of these results are doubtful; see the notes after them.", "structure": {"cell": {"a": 9.516, "b": 5.49, "c": 14.074, "beta": 103.24}, "sites": [["Zr", "8f", 0.0456, 0.0814, 0.8967], ["Ta", "8f", 0.112, 0.4099, 0.0851], ["Ta", "8f", 0.2244, 0.4197, 0.4149], ["Ga", "4e", 0, 0.5159, 0.25], ["Ga", "8f", 0.2011, 0.1163, 0.2518], ["C", "4c", 0.25, 0.25, 0], ["C", "8f", 0.0845, 0.2531, 0.4999]], "relaxed_in": "r²SCAN", "starting_structure": "a calculated one from the Open Quantum Materials Database"}, "values": {"sites": {"Zr": {"Vzz_1e21_V_per_m2": 1.87, "asymmetry": 0.85, "isotope": "91Zr", "quadrupole_coupling_size_MHz": 7.97, "highest_NQR_line_MHz": 2.16}, "Ta1": {"Vzz_1e21_V_per_m2": 6.38, "asymmetry": 0.5, "isotope": "181Ta", "quadrupole_coupling_size_MHz": 489, "highest_NQR_line_MHz": 102}, "Ta2": {"Vzz_1e21_V_per_m2": 6.61, "asymmetry": 0.46, "isotope": "181Ta", "quadrupole_coupling_size_MHz": 507, "highest_NQR_line_MHz": 106}, "Ga1": {"Vzz_1e21_V_per_m2": -13.5, "asymmetry": 0.26, "Vzz_axis": "at 36° to its shortest bond (to Ta)", "isotope": "69Ga", "quadrupole_coupling_size_MHz": 55.8, "highest_NQR_line_MHz": 28.2}, "Ga2": {"Vzz_1e21_V_per_m2": -13.6, "asymmetry": 0.3, "Vzz_axis": "at 37° to its shortest bond (to Ta)", "isotope": "69Ga", "quadrupole_coupling_size_MHz": 56.3, "highest_NQR_line_MHz": 28.5}, "C1": {"Vzz_1e21_V_per_m2": 0.75, "asymmetry": 0.12}, "C2": {"Vzz_1e21_V_per_m2": -0.45, "asymmetry": 0.9}}}, "ground_state": {"method": "r²SCAN", "program": "dft", "energy_above_hull_meV_per_atom": 0, "magnetic_order": "none"}, "notes_on_the_results": {"notes": ["By Löwdin's projections, Ga1's p orbital along the axis of Vzz holds 1.04 electrons, and the two across it 0.68 each on average; Ga2's p orbital along the axis of Vzz holds 1.04 electrons, and the two across it 0.68 each on average. These counts move charge from anions to cations, so they compare only between sites with like neighbours, and to about 0.03 electron. In our tests such counts followed large changes of a gradient, but not always those of about 10%.", "At Zr, Ta1, Ta2, C1 and C2, a coarser mesh of k-points may change the gradient by up to a quarter, or by 0.04 × 10²¹ V/m² where it is small.", "Where the asymmetry is near 1, Vzz's sign and axis say little."]}, "run_times": {"this_property": ["r²SCAN single point with electric field gradients, 2 runs (24 atoms): 21 s (243 k-points) and 47 s (576 k-points) on 16 vCPUs.", "r²SCAN single point (24 atoms, 243 k-points): 37 s on 16 vCPUs (AMD EPYC).", "Together these used 28 vCPU-minutes."]}}